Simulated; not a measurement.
{"formula": "Sc2Ag", "space_group": "I4/mmm", "property": "magnetic ground state among collinear orders", "method": {"name": "r²SCAN", "program": "dft", "known_error": "On metals with no moment on V to Ni or in an f shell in our tests, it told rightly whether a magnet has a net moment or is an antiferromagnet in 4 of 7, gave moments to 7 of 18 that have no magnetic order, and made weak magnets' moments several times too large. Its competing phases and elements may have used any of our builds. Put on one zero, their energies agreed within 0.13 meV per atom in nine of ten, but about one magnetic run in fifty ended in another state."}, "notes": ["The moments are spins alone, and a site's is that within a sphere whose radius is about 0.4 of its atom's shortest bond.", "The polarisation is averaged over about 0.1 eV.", "r²SCAN can give a metal moments that are too large, or that the real one lacks, and can choose the wrong order."], "caution": "Some of these results are doubtful; see the notes after them.", "structure": {"cell": {"a": 3.419, "c": 11.081}, "sites": [["Sc", "4e", 0, 0, 0.3467], ["Ag", "2a", 0, 0, 0]], "relaxed_in": "r²SCAN", "starting_structure": "a calculated one from the Alexandria database"}, "values": {"magnetic_order": "ferromagnetic", "kind_of_order_is_decided_in_this_method": false, "net_moment_μB_per_formula_unit": 1.69, "magnetisation_T": 0.3, "site_moments_μB": {"Sc": 0.48, "Ag": 0.04}, "spin_polarisation_at_fermi_level_percent": 41, "list_of_orders": [{"order": "parallel spins", "energy_meV_per_magnetic_atom": 0}, {"order": "spins opposed in none of the Sc–Sc pairs at 3.23 Å and 1/5 at 3.41 Å (0.3 μB on Sc)", "energy_meV_per_magnetic_atom": 11.4}, {"order": "spins opposed in half of the Sc–Sc pairs at 3.23 Å and 3/5 at 3.41 Å (0.3 μB on Sc)", "energy_meV_per_magnetic_atom": 36}, {"order": "spins opposed in half of the Sc–Sc pairs at 3.23 Å and 2/5 at 3.41 Å (0.2 μB on Sc)", "energy_meV_per_magnetic_atom": 38}]}, "ground_state": {"method": "r²SCAN", "program": "dft", "energy_above_hull_meV_per_atom": 38}, "notes_on_the_results": {"notes": ["By their coarse meshes of k-points, the list's energies can be several meV off.", "The crystal lies 38 meV per atom above another structure of this formula, one from Alexandria in space group Fd-3m.", "The magnetic order is undecided, since the lowest states are too close to rank with confidence. One of them has opposed spins and no net moment, and the values are for another.", "This is the lowest state found from 11 collinear starts. The list's distances and energies, per Sc, are from rougher runs with fewer k-points, on the structure relaxed from parallel spins. With the two compared states relaxed and with the full k-points, the best other state lies within 0.1 meV per Sc of it. The list leaves out further states, from +49 up.", "The best other state, which lay at +11.4 meV per Sc in the rougher runs, has relaxed into a structure that differs from the ground state's by a strain of up to 5.2%. A start with parallel spins that is relaxed from there reaches no clearly lower form."]}}